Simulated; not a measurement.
{"formula": "Sr3GeI8", "space_group": "C222", "property": "relaxed structure and formation energy", "method": {"name": "r²SCAN+rVV10", "program": "our DFT code"}, "notes": ["A learned potential took the relaxation's first steps, and DFT finished it. No distortion of lower symmetry was looked for, except any that an order of spins or orbitals brings, so the crystal may be unstable against one.", "The values with spin–orbit coupling rest on a further run, with no atom moved. All the others leave it out. In our tests on six compounds, our DFT code and VASP differed by 0.01 eV per atom on average in the coupling's effect on the formation energy.", "The hull is built from a list of measured and predicted phases of these elements, in the same method. Most of those were relaxed by a learned potential and then loosely by DFT, which in a few left the potential's cell as it was.", "A label such as Sr1 counts that element's sites, in the structure's order.", "Our list of phases has no other structure of this formula, so none was compared.", "The gap of a halide in r²SCAN+rVV10 is typically 25 to 35% too narrow, by our tests.", "With spin–orbit coupling a gap in r²SCAN+rVV10 is usually too narrow, so it needn't be nearer the real one than the gap without."], "values": {"formation_energy_eV_per_atom": -1.488, "energy_above_hull_meV_per_atom": 47, "cohesive_energy_eV_per_atom": 3.28, "band_gap_eV": 3.38, "gap_is_direct": false, "least_direct_gap_eV": 3.49, "density_g_per_cm3": 4.18, "volume_Å3_per_atom": 44.69, "magnetic_order": "none", "formation_energy_with_spin_orbit_eV_per_atom": -1.471, "band_gap_with_spin_orbit_eV": 3.27, "least_direct_gap_with_spin_orbit_eV": 3.37, "dimensions_of_bonding": 3, "is_polar": false, "nearest_neighbours_Å": {"Ge–I": 3.02, "Sr–I": 3.21}, "neighbours": {"Sr1": "6 I (2 at 3.27 and 4 at 3.28 Å) [SrI₆ octahedron, angles 83 to 97°]", "Sr2": "6 I (2 at 3.21, 2 at 3.25 and 2 at 3.26 Å) [SrI₆ octahedron, angles 84 to 93°]", "Ge": "6 I (2 at 3.02 and 4 at 3.05 Å) [GeI₆ octahedron]", "I1": "3 Sr (2 at 3.25 and 1 at 3.27 Å)", "I2": "1 Ge at 3.02 Å and 2 Sr at 3.21 Å", "I3": "1 Ge at 3.05 Å and 2 Sr at 3.26 and 3.28 Å"}, "lowest_mixture_of_other_formulas": [{"formula": "SrI2", "space_group": "Pnma", "share_of_atoms": 0.75, "formation_energy_eV_per_atom": -1.944, "structure_is_from": "the Materials Project"}, {"formula": "GeI2", "space_group": "R-3m", "share_of_atoms": 0.25, "formation_energy_eV_per_atom": -0.307, "structure_is_from": "the Materials Project"}], "energy_above_that_mixture_meV_per_atom": 47}, "structure": {"cell": {"a": 9.111, "b": 12.849, "c": 9.162}, "sites": [["Sr", "2a", 0, 0, 0], ["Sr", "4k", 0.25, 0.25, 0.7467], ["Ge", "2d", 0, 0, 0.5], ["I", "4g", 0, 0.2547, 0], ["I", "4h", 0, 0.235, 0.5], ["I", "8l", 0.2394, -0.0032, 0.7324]], "relaxed_in": "r²SCAN+rVV10", "before_relaxation": {"source": "a calculated one from the Alexandria database", "space_group": "C222", "cell": {"a": 9.306, "b": 13.714, "c": 9.264}, "sites": [["Sr", "2a", 0, 0, 0], ["Sr", "4k", 0.25, 0.25, 0.7461], ["Ge", "2d", 0, 0, 0.5], ["I", "4g", 0, 0.2405, 0], ["I", "4h", 0, 0.2216, 0.5], ["I", "8l", 0.2351, 0.0094, 0.7324]]}}, "notes_on_the_results": {"notes": ["Through its 6 I, Sr1 shares edges with 4 Sr and 2 Ge. Through its 6 I, Sr2 shares edges with 2 Sr and 2 Ge, and corners with 4 Sr (Sr–I–Sr 173 to 178°). Through its 6 I, Ge shares edges with 6 Sr.", "The formation energy is relative to fcc Sr (ferromagnetic in r²SCAN+rVV10, unlike the real metal; the moments lower that metal by about 8 meV per Sr atom), diamond Ge and solid I₂.", "No moments survive from a start with parallel spins.", "The band gap is indirect, from a point near k = (0.43, 0, 0.5) to the zone-boundary point k = (0, 1, 0.5). The least direct gap lies at the zone-boundary point k = (0, 1, 0.5). Here k is in the reciprocal axes of the conventional cell."], "on_the_method": {"known_error": "On compounds with a large volume per atom in our tests, it missed measured formation enthalpies by 0.06 eV per atom and volumes by 1.7% on average. Its competing phases and elements may have used any of our builds. Put on one zero, their energies agreed within 0.13 meV per atom in nine of ten, but about one magnetic run in fifty ended in another state."}}, "run_times": {"relaxation_and_ground_state": ["The learned potential PET-MAD, first guess at the structure, which DFT may not use (12 atoms): 11 s on 4 vCPUs (AMD EPYC).", "Our DFT code, r²SCAN+rVV10 single point, 2 runs (12 atoms, 16 k-points): 21 s and 44 s (spin-polarised) on 4 vCPUs (Intel Xeon).", "Our DFT code, r²SCAN+rVV10 relaxation (12 atoms, 16 k-points, 6 steps): 50 s on 4 vCPUs (Intel Xeon).", "Our DFT code, r²SCAN+rVV10 relaxation (12 atoms, 72 k-points, 2 steps): 16 s on 16 vCPUs (Intel Xeon).", "Our DFT code, r²SCAN+rVV10 single point with band energies, 2 runs (12 atoms, 16 k-points): 13 s (bands at 23 k-points) and 21 s (bands at 34 k-points) on 16 vCPUs (Intel Xeon).", "Our DFT code, r²SCAN+rVV10 single point with band energies (12 atoms, 16 k-points, bands at 10 k-points): 39 s on 4 vCPUs (Intel Xeon).", "Our DFT code, r²SCAN+rVV10+SOC single point with band energies, 2 runs (12 atoms, 16 k-points): 33 s (bands at 11 k-points) and 68 s (with a search for the band edges over many further k-points) on 16 vCPUs (Intel Xeon).", "Together these used 51 vCPU-minutes."]}}